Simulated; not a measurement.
{"formula": "KH3F4", "space_group": "R-3c", "property": "effective masses", "method": {"name": "r²SCAN without spin–orbit coupling or phonons, as the bare bands' conductivity masses, averaged over each edge's carriers at 300 K", "program": "The DFT code and BoltzTraP2 26.3.1", "known_error": "We have no test on bands as narrow as its holes', whose masses depend strongly on the functional, and whose real carriers often hop as small polarons, while in our tests the electrons' masses of 12 semiconductors were 8% off HSE06's."}, "notes": ["A carrier's mass is the harmonic mean over directions.", "The distance to the next band is the least at one k-point, among the states within 0.1 eV of the edge.", "The remaining notes are on the crystal's structure and ground state.", "The gap of a halide in r²SCAN is typically 25 to 35% too narrow, by our tests."], "structure": {"cell": {"a": 7.437, "c": 11.509}, "sites": [["K", "6b", 0, 0, 0], ["H", "18e", 0.1909, 0, 0.25], ["F", "6a", 0, 0, 0.25], ["F", "18e", 0.3226, 0, 0.25]], "relaxed_in": "r²SCAN", "starting_structure": "a measured one from the Crystallography Open Database"}, "values": {"electron_mass_mₑ": 0.59, "electron_masses_by_direction_mₑ": {"in the ab plane": 0.59, "along c": 0.61}, "electron_density_of_states_mass_mₑ": 0.59, "effective_density_of_conduction_states_at_300_K_per_cm3": 1.1e+19, "conduction_bottom_at": "Γ", "distance_to_the_next_conduction_band_eV": 3.45, "hole_mass_mₑ": 20, "hole_masses_by_direction_mₑ": {"in the ab plane": 21, "along c": 17}, "hole_density_of_states_mass_mₑ": 25, "effective_density_of_valence_states_at_300_K_per_cm3": 3.2e+21, "valence_top_at": "Γ", "distance_to_the_next_valence_band_eV": 0.0}, "ground_state": {"method": "r²SCAN", "program": "dft", "energy_above_hull_meV_per_atom": 0, "magnetic_order": "none"}, "run_times": {"this_property": ["r²SCAN single point with band energies, 2 runs (16 atoms, 50 k-points): 9 s (bands at 44 k-points) and 10 s (bands at 55 k-points) on 4 vCPUs (AMD EPYC).", "r²SCAN single point with band energies, 3 runs (16 atoms, 50 k-points): from 7 s to 10 s (both of those: bands at 320 k-points) on 16 vCPUs (AMD EPYC), summing to 25 s.", "BoltzTraP2, band interpolation and Boltzmann transport (16 atoms, 12 bands, 264 irreducible k-points): 10 s on 4 vCPUs (AMD EPYC).", "Together these used 8.6 vCPU-minutes."]}}